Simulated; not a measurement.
{"formula": "BaNiGe", "space_group": "C2/m", "property": "band gap", "method": {"name": "HSE06, without phonons or spin–orbit coupling", "program": "dft", "known_error": "In our tests HSE06 closed several narrow gaps, of up to 0.3 eV, and an optical one of 0.75 eV. A zero can also be false where the real crystal has a lower symmetry."}, "structure": {"cell": {"a": 12.429, "b": 4.174, "c": 6.009, "beta": 103.55}, "sites": [["Ba", "4i", 0.1014, 0, 0.3056], ["Ni", "4i", 0.2097, 0, 0.8881], ["Ge", "4i", 0.3696, 0, 0.1834]], "relaxed_in": "r²SCAN", "starting_structure": "a calculated one from the Alexandria database"}, "values": {"band_gap_eV": 0.0}, "ground_state": {"method": "r²SCAN", "program": "dft", "energy_above_hull_meV_per_atom": 0, "band_gap_eV": 0.0, "magnetic_order": "none"}, "run_times": {"this_property": ["HSE06 single point with band energies (6 atoms, 135 k-points, bands at 10 k-points): 17 s on 16 vCPUs (AMD EPYC)."]}}